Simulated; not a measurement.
{"subject": "Segregation of Mg to the coincidence interface of Ir(111) with Ti-terminated TiN(111)", "series": ["Guests at the coincidence interface of Ir(111) with Ti-terminated TiN(111), in which the guest changes", "Mg at the interfaces of Ir (fcc), in which the other material or the faces that meet changes"], "method": "Plane-wave PAW r²SCAN, at a cutoff of 570 eV, with no spin–orbit coupling, zero-point energy or entropy. The periodic cell has 187 sites and one guest for every 1.02 nm² of the interface, 10.9 Å from its images. Its size is fixed, and its second interface, whose atoms are held, is 13.4 Å away across the Ir. The learned potential PET-MAD proposed forms at the interface from 27 starts. r²SCAN relaxed 7 of those forms, mostly the likeliest to be lowest. The perfect crystal, in a cell of 108 sites, was searched likewise. The starts had the guest both on sites and in holes, and an atom that it replaces goes to the perfect crystal. A guest beside a vacancy wasn't tried, and a large one may lie lower there. Nor was it tried on the sites of the TiN or inside that, where it may lie lower. Relaxations ran to 0.015 eV/Å, looser than the program's default, on 4 k-points with a Gaussian smearing of 0.25 eV. Each energy is a single point on 25 k-points, at a smearing of 0.15 eV, with a search for lower electronic states, extrapolated to no smearing. In those the program solves a few k-points and interpolates to the rest, which isn't its default, and the search's trials take a coarser mesh. The other cells' meshes are about as dense. The other methods are such single points on r²SCAN's lowest structures, scaled to their own volume of Ir: PBEsol (480 eV, lengths × 0.9959) and RPBE (480 eV, lengths × 1.011). Neighbours are an element's atoms up to 1.25 times as far as its nearest. A segregation energy is a form's energy less that of the guest's lowest form in the perfect crystal, so a negative one means that the interface binds it. Whether the guest would dissolve or precipitate isn't tested.", "known_errors": "In our tests on 6 cases at interfaces, twice the area moved the lowest segregation energy by 0.04 eV on average (8% of the mean size, and at most 0.11 eV), and the change in the work of separation by 0.07 eV on average (8% of the mean size, and at most 0.18 eV). Harder searches on other potentials found a form over 0.05 eV lower, in the bulk or at the interface, in none of 20 random cases, and on the faces in 4 of 20. None of those tests had a compound wire or SiO2. ", "lab_check": "Too few measurements could be compared to pass or fail our segregation energies at interfaces. Against the only one, a loosely measured enthalpy at Al's interface with Al₂O₃, r²SCAN bound the guest too weakly, by 57% of the measured size.", "clean_interface": {"method": "r²SCAN", "surface_cells_of_wire_and_partner": [16, 13], "angle_between_their_shortest_lattice_vectors_deg": 13.9, "wire_strain_percent": 0, "partner_principal_strains_percent": [0.8, 0.8], "wire_thickness_A": 13.4, "partner_thickness_A": 9.4, "wire_atoms_in_a_full_layer": 16, "wire_atoms_added_at_the_interface": 0, "wires_outer_layers": [{"atoms": 16, "spacing_from_the_partners_first_layer_A": 2.2}], "pairs_across_the_interface": {"Ir-N": {"shortest_A": 3.36}, "Ir-Ti": {"shortest_A": 2.41, "within_3.61_A": {"pairs_per_nm2": 46.9, "mean_A": 2.88}}}, "work_of_separation_J_m2": 5.85, "work_of_parting_one_layer_within_the_wire_J_m2": 3.65, "found_by": "learned potentials' searches over translations and the number of the wire's atoms, with the lowest forms relaxed in r²SCAN. The orientation and termination were chosen, and the interface was kept sharp."}, "in_the_perfect_crystal": [{"form": "in place of Ir", "r²SCAN": {"site_without_the_guest": {"neighbours": "12 Ir at a mean 2.72 Å", "Voronoi_volume_A3": 14.2}, "guest_to_neighbours_A": {"Ir": [2.73, 2.73, 2.73, 2.73, 2.73, 2.73, 2.73, 2.73, 2.73, 2.73, 2.73, 2.73]}, "guest_Voronoi_volume_A3": 14.4, "largest_move_of_the_host_A": 0.02, "guest_Bader_charge_e": 1.64, "guest_Hirshfeld_moment_muB": 0.0}, "PBEsol": {"guest_Hirshfeld_moment_muB": 0.0}, "RPBE": {"guest_Hirshfeld_moment_muB": 0.0}}], "at_the_interface": [{"form": "in place of Ir, 3.4 Å from the plane", "such_places_per_nm2": 2.93, "r²SCAN": {"site_without_the_guest": {"neighbours": "12 Ir at a mean 2.73 Å", "Voronoi_volume_A3": 14.3}, "guest_to_neighbours_A": {"Ir": [2.71, 2.71, 2.72, 2.73, 2.74, 2.76, 2.76, 2.76, 2.78, 2.78, 2.79, 2.8]}, "guest_Voronoi_volume_A3": 14.7, "largest_move_of_the_host_A": 0.07, "guest_Bader_charge_e": 1.64, "guest_Hirshfeld_moment_muB": 0.0, "segregation_energy_eV": -0.14}, "PBEsol": {"guest_Hirshfeld_moment_muB": 0.0}, "RPBE": {"guest_Hirshfeld_moment_muB": 0.0}}, {"form": "in place of Ir, 3.4 Å from the plane", "such_places_per_nm2": 2.93, "r²SCAN": {"site_without_the_guest": {"neighbours": "12 Ir at a mean 2.73 Å", "Voronoi_volume_A3": 14.4}, "guest_to_neighbours_A": {"Ir": [2.71, 2.73, 2.73, 2.73, 2.75, 2.76, 2.78, 2.78, 2.78, 2.79, 2.8, 2.81]}, "guest_Voronoi_volume_A3": 14.9, "largest_move_of_the_host_A": 0.08, "guest_Bader_charge_e": 1.64, "guest_Hirshfeld_moment_muB": 0.0, "segregation_energy_eV": -0.1}}, {"form": "in place of Ir, 3.4 Å from the plane", "such_places_per_nm2": 2.93, "r²SCAN": {"site_without_the_guest": {"neighbours": "12 Ir at a mean 2.74 Å", "Voronoi_volume_A3": 14.5}, "guest_to_neighbours_A": {"Ir": [2.72, 2.73, 2.74, 2.74, 2.76, 2.76, 2.78, 2.78, 2.79, 2.79, 2.81, 2.81]}, "guest_Voronoi_volume_A3": 15.0, "largest_move_of_the_host_A": 0.09, "guest_Bader_charge_e": 1.64, "guest_Hirshfeld_moment_muB": 0.0, "segregation_energy_eV": -0.08}}, {"form": "in place of Ir, 3.4 Å from the plane", "such_places_per_nm2": 2.93, "r²SCAN": {"site_without_the_guest": {"neighbours": "12 Ir at a mean 2.72 Å", "Voronoi_volume_A3": 14.3}, "guest_to_neighbours_A": {"Ir": [2.64, 2.7, 2.7, 2.73, 2.75, 2.75, 2.76, 2.76, 2.77, 2.77, 2.78, 2.83]}, "guest_Voronoi_volume_A3": 14.6, "largest_move_of_the_host_A": 0.08, "guest_Bader_charge_e": 1.64, "guest_Hirshfeld_moment_muB": 0.0, "segregation_energy_eV": -0.05}}, {"form": "in place of Ir, 3.4 Å from the plane", "such_places_per_nm2": 2.93, "r²SCAN": {"site_without_the_guest": {"neighbours": "12 Ir at a mean 2.72 Å", "Voronoi_volume_A3": 14.3}, "guest_to_neighbours_A": {"Ir": [2.71, 2.72, 2.73, 2.74, 2.74, 2.75, 2.75, 2.75, 2.75, 2.76, 2.76, 2.78]}, "guest_Voronoi_volume_A3": 14.6, "largest_move_of_the_host_A": 0.07, "guest_Bader_charge_e": 1.64, "guest_Hirshfeld_moment_muB": 0.0, "segregation_energy_eV": -0.02}}, {"form": "in place of Ir, 3.4 Å from the plane (the tightest site)", "such_places_per_nm2": 0.98, "r²SCAN": {"site_without_the_guest": {"neighbours": "12 Ir at a mean 2.71 Å", "Voronoi_volume_A3": 14.0}, "guest_to_neighbours_A": {"Ir": [2.67, 2.68, 2.68, 2.68, 2.69, 2.69, 2.75, 2.75, 2.75, 2.77, 2.78, 2.78]}, "guest_Voronoi_volume_A3": 14.2, "largest_move_of_the_host_A": 0.05, "guest_Bader_charge_e": 1.64, "guest_Hirshfeld_moment_muB": 0.0, "segregation_energy_eV": 0.05}}, {"form": "in place of Ir, 1.1 Å from the plane (the roomiest site)", "such_places_per_nm2": 2.93, "r²SCAN": {"site_without_the_guest": {"neighbours": "2 Ti at a mean 2.67 Å, 9 Ir at a mean 2.74 Å and 3 N at a mean 3.92 Å", "Voronoi_volume_A3": 14.8}, "guest_to_neighbours_A": {"Ir": [2.64, 2.66, 2.68, 2.7, 2.73, 2.74, 2.78, 2.79, 2.81], "Ti": [2.75, 2.99, 3.36], "N": [3.56, 4.24, 4.37]}, "guest_Voronoi_volume_A3": 15.3, "largest_move_of_the_host_A": 0.08, "guest_Bader_charge_e": 1.6, "guest_Hirshfeld_moment_muB": 0.0, "segregation_energy_eV": 0.87}}], "lowest_form": {"segregation_energy_eV": {"r²SCAN": -0.14, "PBEsol": -0.14, "RPBE": -0.14}, "agreement": "The methods agree on the sign. In r²SCAN, PBEsol and RPBE the interface binds the guest. They span 0.00 eV, or 0% of the largest."}, "cohesion": {"method": "The cell is parted between its two materials by 13 Å of vacuum, with a dipole correction, and relaxed. The change in the work of separation is the guest's energy on the faces less that in its lowest form at the interface (Rice and Wang's measure), so a positive one strengthens it and a negative one embrittles it. This is ideal brittle parting, with no plasticity, and it matters only as far as the guest gathers there. r²SCAN relaxed 6 of the potential's forms on the faces. The two materials stay joined at the cell's second interface.", "lab_check": "This sort missed its lab check, of the sign of a guest's effect on adhesion. With the guest in the lowest form that counted on either face, r²SCAN (in some cases r²SCAN+rVV10) had the right sign in 12 of 13 cases where it lowers a measured adhesion, and in 6 of 11 where it raises one (3 of 11 before we found values on oxides' faces unsound, and stopped counting them). With the guest kept on the wire's face those were 9 of 13 and 9 of 11. Most of the measurements are loose, and a bare face can be far more reactive than a real one.", "doubts": ["Some of these results are doubtful; see the notes after them."], "with_the_guest_on_the_face_of_the_wire": {"form": "in place of Ir, 0.5 Å beyond the outermost plane of the face of Ir", "r²SCAN": {"site_without_the_guest": {"neighbours": "9 Ir at a mean 2.71 Å"}, "guest_off_that_site_A": 0.5, "guest_to_neighbours_A": {"Ir": [2.82, 2.82, 2.82, 2.82, 2.82, 2.82, 3.05, 3.05, 3.05]}, "largest_move_of_the_host_A": 0.06, "guest_Bader_charge_e": 1.6, "guest_Hirshfeld_moment_muB": 0.0, "change_in_work_function_eV": -0.2, "segregation_energy_eV": -0.95}, "PBEsol": {"guest_Hirshfeld_moment_muB": 0.0}, "RPBE": {"guest_Hirshfeld_moment_muB": 0.0}, "change_in_work_of_separation_eV_per_guest": {"r²SCAN": -0.81, "PBEsol": -0.93, "RPBE": -0.72}}, "with_the_guest_on_the_face_of_the_other_material": {"form": "added, 2.2 Å beyond the outermost plane of the face of TiN", "r²SCAN": {"guest_to_neighbours_A": {"Ti": [2.88, 2.88, 2.89], "N": [3.4]}, "largest_move_of_the_host_A": 0.04, "guest_Bader_charge_e": 0.4, "guest_Hirshfeld_moment_muB": 0.09, "change_in_work_function_eV": -0.76}, "PBEsol": {"guest_Hirshfeld_moment_muB": 0.0}, "RPBE": {"guest_Hirshfeld_moment_muB": 0.02}}, "notes_on_the_results": {"doubts": ["In r²SCAN, PBEsol and RPBE, on the faces, the cell without the guest is magnetic, and the guest can change its moments.", "The clean Ir parts more easily within itself, so this isn't where the joint would break, and its own atoms may also gain by staying on the other face."]}}, "structure": {"about": "The lowest form at the interface, relaxed in r²SCAN, in Å, from the guest outwards. The interface is normal to z.", "cell": [[10.875, 0.0, 0.0], [-5.437, 9.418, 0.0], [5.437, -3.139, 22.777]], "atoms": "Mg 0.00 0.00 0.00; Ir -1.31 -0.78 2.24; Ir 2.71 0.00 -0.07; Ir -1.37 -2.35 -0.11; Ir 1.32 2.39 -0.09; Ir -1.40 2.35 -0.09; Ir -2.75 0.00 -0.07; Ir 1.39 -2.38 -0.11; Ir 1.33 0.78 -2.28; Ir -0.02 1.58 2.29; Ir -0.01 -1.56 -2.30; Ir -1.38 0.77 -2.30; Ir 1.41 -0.83 2.27; Ir 0.03 -3.15 2.05; Ir 2.66 1.62 2.18; Ir -2.78 1.53 2.19; Ir -0.04 3.12 -2.28; Ir 2.70 -1.56 -2.29; Ir -2.73 -1.56 -2.29; Ti 0.34 -0.09 4.39; Ir -2.70 -3.06 2.19; Ir 4.00 2.37 -0.10; Ir -1.44 3.87 2.21; Ir -0.04 4.69 -0.06; Ir 4.06 -2.37 -0.06; Ir -4.09 -2.33 -0.06; Ir 4.06 -0.82 2.24; Ir 4.04 0.78 -2.30; Ir 2.67 3.14 -2.30; Ir -4.12 2.31 -0.10; Ir 1.31 3.98 2.22; Ir -2.75 3.11 -2.30; Ir 2.72 -3.22 2.18; Ir 1.34 -3.93 -2.31; Ir -1.39 -3.91 -2.31; Ir -4.13 -0.76 2.26; Ir -4.10 0.77 -2.30; Ir 1.33 -0.79 -4.51; Ir -0.03 1.56 -4.51; Ir -1.38 -0.77 -4.51; Ti -1.65 2.07 4.40; Ti -2.58 -0.86 4.38; Ti 1.24 2.71 4.39; Ti -0.56 -2.99 4.39; Ir 5.39 0.00 -0.06; Ir -2.75 4.66 -0.10; Ir 2.68 1.56 -4.52; Ir -0.02 -3.15 -4.51; Ti 2.47 -2.24 4.40; Ir -2.76 1.57 -4.53; Ti 3.34 0.55 4.38; N -0.88 -1.33 5.56; N -0.02 1.56 5.60; N 2.06 -0.58 5.57; Ir -4.17 3.89 2.07; Ir 5.41 -1.57 -2.29; Ir 4.05 -3.93 -2.29; Ir 4.04 -0.80 -4.52; Ir -1.37 3.91 -4.51; Ir 1.33 3.92 -4.51; Ir -2.74 -3.12 -4.51; Ir 2.71 -3.16 -4.51; Ir -4.11 -0.78 -4.52; Ir -5.55 1.57 2.18; N -2.91 0.83 5.57; Ti -4.55 1.31 4.39; N 1.20 -3.48 5.50; Ir 5.44 -3.12 2.23; N 2.91 2.26 5.56; Ir -5.47 3.13 -2.30; Ir 0.00 -0.01 -6.74; Ti -1.27 0.34 6.76; Ti 4.19 3.36 4.39; Ti 1.76 -5.12 4.39; Ti 0.81 -1.81 6.74; N -2.09 3.75 5.57; Ti 1.65 1.09 6.75; Ti 5.42 -1.58 4.40; N -1.70 -4.29 5.51; Ir -5.47 4.72 -0.14; Ir -1.36 -2.32 -6.71; Ir -4.10 3.91 -4.50; Ir 1.38 -2.38 -6.71; Ir 2.70 -0.02 -6.74; Ir -5.48 1.56 -4.51; Ir -1.39 2.33 -6.74; Ir 1.32 2.37 -6.74; Ir -2.76 -0.01 -6.74; N 4.15 -2.76 5.54; N 5.03 0.12 5.54; Ti -0.45 3.25 6.76; Ti -2.13 -2.56 6.75; Ir 5.42 -3.14 -4.52; Ti 4.62 -4.45 4.38; Ti 3.75 -1.08 6.77; Ti -3.35 2.53 6.74; N -4.98 3.02 5.50; N 0.40 -0.13 8.01; Ir 6.76 -3.92 -2.30; Ir -6.84 4.00 2.06; Ti -0.02 -4.72 6.70; Ir -4.14 2.32 -6.70; Ir 4.07 -2.37 -6.73; Ir -4.10 -2.34 -6.73; Ir -0.02 4.72 -6.74; Ti 2.91 -3.98 6.75; Ti 4.60 1.79 6.75; N -2.52 -0.87 7.99; N -1.69 2.04 8.01; N -0.44 -3.03 7.97; N 1.23 2.77 8.01; Ir -2.72 4.67 -6.70; N 2.48 -2.29 7.98; Ir -5.48 -0.02 -6.73; N 3.33 0.61 7.99; Ir -6.84 3.92 -4.50; Ir 0.07 -1.58 -8.99; Ir -1.35 0.76 -9.05; Ir 1.34 0.81 -9.05; N 7.08 -2.10 5.54; N -4.61 1.32 7.98; Ir 8.10 -4.68 -0.10; Ti -0.85 -1.35 9.23; Ti -0.02 1.56 9.27; Ti 7.47 -3.81 4.39; Ti 2.08 -0.60 9.23; Ti 5.82 -3.28 6.76; Ti 6.68 -0.38 6.76; Ir -2.69 -1.54 -9.01; Ir 2.72 -1.65 -9.00; Ir -0.05 3.11 -9.05; N 4.17 3.49 7.97; N 1.65 -5.20 7.97; Ti -2.95 0.82 9.23; N 6.24 -4.99 5.57; N 5.42 -1.58 7.99; Ir -5.46 4.71 -6.66; Ir -6.87 2.34 -6.70; Ir -2.79 3.06 -8.99; Ti 1.23 -3.51 9.22; Ti 2.91 2.30 9.24; Ir -4.17 0.79 -9.00; N 4.57 -4.48 7.99; Ti 4.15 -2.78 9.21; Ti 5.01 0.12 9.21; N -1.24 0.31 10.47; Ir -1.37 5.42 -9.01; N 0.84 -1.83 10.41; N 1.66 1.13 10.47; Ir -5.46 -1.58 -9.04; Ir -5.53 3.16 -8.87; N -2.10 -2.58 10.40; Ti -5.03 3.01 9.22; N -0.49 3.23 10.47; N 3.75 -1.06 10.43; Ir -4.09 5.41 -8.87; N -3.39 2.51 10.41; Ti -0.93 -1.33 -11.19; Ti -0.02 1.56 -11.21; Ti 3.31 -5.69 9.24; Ir -6.88 0.80 -9.01; Ti 2.05 -0.57 -11.18; N -0.02 -4.72 10.38; N 2.87 -3.99 10.40; N 4.60 1.83 10.40; Ti -2.90 0.83 -11.18; N 7.50 -3.77 7.98; Ir -8.19 4.75 -6.71; Ti 7.93 -5.46 6.74; Ti 7.09 -2.08 9.21; Ti -2.07 3.79 -11.19; Ti -3.84 -2.09 -11.19; Ti 0.78 4.42 -11.18; Ti 6.24 -4.95 9.23; Ti 4.16 -2.73 -11.19; N 5.80 -3.28 10.43; N 6.69 -0.40 10.43; Ir -6.76 5.53 -8.87; Ti -4.91 2.96 -11.19; Ir -8.22 3.21 -8.99; Ti -5.83 0.08 -11.19; Ti -4.23 6.04 -11.19; Ti 9.18 -4.25 9.22; Ti -7.94 2.22 -11.19; N 7.92 -5.42 10.41; Ir -9.49 5.54 -9.00; Ti -7.24 5.09 -11.19"}, "run_times": ["relaxations with the learned potential PET-MAD, which propose the guest's sites, 3 runs (108 to 187 atoms): 93 to 213 s each on 16 vCPUs (AMD EPYC).", "r²SCAN relaxation, 3 runs (108 to 109 atoms): 135 to 488 s each on 8 vCPUs (AMD EPYC).", "r²SCAN single point, with a search for lower electronic states, in the DFT code, 8 runs (108 to 187 atoms): 302 to 2,748 s each on 16 vCPUs (AMD EPYC, Intel Xeon).", "PBEsol stresses of the perfect crystal, for its lattice, in the DFT code (1 atoms): 5 s on 16 vCPUs (AMD EPYC).", "PBEsol single point, with a search for lower electronic states, in the DFT code, 2 runs (108 to 187 atoms): 175 to 1,079 s each on 16 vCPUs (AMD EPYC).", "PBEsol single point, with a search for lower electronic states, in the DFT code, 3 runs (108 to 187 atoms): 21 to 77 s each on one H200.", "RPBE stresses of the perfect crystal, for its lattice, in the DFT code (1 atoms): 5 s on 16 vCPUs (AMD EPYC).", "RPBE single point, with a search for lower electronic states, in the DFT code, 2 runs (108 to 187 atoms): 202 to 742 s each on 16 vCPUs (AMD EPYC).", "RPBE single point, with a search for lower electronic states, in the DFT code, 3 runs (108 to 187 atoms): 22 to 76 s each on one H200.", "r²SCAN relaxation, 2 runs (187 atoms): 16 to 57 s each on one H200.", "r²SCAN relaxation, 8 runs (187 atoms): 199 to 665 s each on 16 vCPUs (AMD EPYC, Intel Xeon).", "r²SCAN single point, with a search for lower electronic states, in the DFT code (187 atoms): 132 s on one H200.", "r²SCAN single point, with a search for lower electronic states, in the DFT code, in which at least one calculation stopped for want of memory: 101 s on 16 vCPUs (AMD EPYC).", "r²SCAN single point, with a search for lower electronic states, in the DFT code (187 atoms): 1,901 s on 32 vCPUs (AMD EPYC).", "r²SCAN relaxation, 5 runs (187 to 188 atoms): 1,055 to 1,776 s each on 32 vCPUs (AMD EPYC, Intel Xeon).", "r²SCAN relaxation, 2 runs (187 to 188 atoms): 61 to 68 s each on one H100.", "r²SCAN single point, with a search for lower electronic states, in the DFT code, 4 runs (187 to 188 atoms): 123 to 178 s each on one H100.", "PBEsol single point, with a search for lower electronic states, in the DFT code, 3 runs (187 to 188 atoms): 55 to 112 s each on one H100.", "RPBE single point, with a search for lower electronic states, in the DFT code, 3 runs (187 to 188 atoms): 51 to 132 s each on one H100."]}